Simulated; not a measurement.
{"formula": "Na3NiGa2O6", "space_group": "C2/m", "property": "magnetic ground state among collinear orders", "method": {"name": "r²SCAN+U (U = 2.4 eV on Ni)", "program": "dft", "known_error": "On oxides and halides with a U in our tests, it told rightly whether a magnet has a net moment or is an antiferromagnet in 158 of 184, missed measured ordered moments by 0.3 μB on average, and gave an order to 10 of 11 that really have none. Its competing phases and elements may have used any of our builds. Put on one zero, their energies agreed within 0.13 meV per atom in nine of ten, but about one magnetic run in fifty ended in another state."}, "notes": ["The moments are spins alone, and a site's is that within a sphere whose radius is about 0.4 of its atom's shortest bond.", "A label such as O1 counts that element's sites, in the structure's order.", "In our tests on oxides, the gap in r²SCAN with a U missed measured ones by 0.5 eV on average, and was about as often too wide as too narrow."], "caution": "Some of these results are doubtful; see the notes after them.", "structure": {"cell": {"a": 5.071, "b": 9.015, "c": 5.528, "beta": 107}, "sites": [["Na", "2a", 0, 0, 0], ["Na", "4g", 0, 0.3353, 0], ["Ni", "2d", 0, 0.5, 0.5], ["Ga", "4h", 0, 0.1699, 0.5], ["O", "4i", 0.2427, 0, 0.6899], ["O", "8j", 0.238, 0.3321, 0.7017]], "relaxed_in": "r²SCAN+U (U = 2.4 eV on Ni)", "starting_structure": "a calculated one from the Alexandria database"}, "values": {"magnetic_order": "antiferromagnetic", "kind_of_order_is_decided_in_this_method": true, "net_moment_μB_per_formula_unit": 0.0, "site_moments_μB": {"Ni": [1.01, -1.01], "O1": [0.07, -0.07], "O2": [0.04, -0.04]}, "list_of_orders": [{"order": "the ground state's order (spins opposed in all of the Ni–Ni pairs at 5.07 Å, half at 5.17 Å and none at 5.53 Å)", "energy_meV_per_magnetic_atom": -1.0}, {"order": "spins opposed in all of the Ni–Ni pairs at 5.07 Å, half at 5.17 Å and all at 5.53 Å", "energy_meV_per_magnetic_atom": -0.8}, {"order": "spins opposed in none of the Ni–Ni pairs at 5.07 Å, none at 5.17 Å and all at 5.53 Å", "energy_meV_per_magnetic_atom": -0.3}, {"order": "spins opposed in none of the Ni–Ni pairs at 5.07 Å, all at 5.17 Å and all at 5.53 Å", "energy_meV_per_magnetic_atom": 0.0}, {"order": "parallel spins", "energy_meV_per_magnetic_atom": 0}]}, "ground_state": {"method": "r²SCAN+U", "program": "dft", "energy_above_hull_meV_per_atom": 18}, "notes_on_the_results": {"notes": ["By their coarse meshes of k-points, the list's energies can be several meV off.", "Spins are opposed in all of the Ni–Ni pairs at 5.07 Å and in half at 5.17 Å. The spins form alternating (110) layers, 4.3 Å apart.", "This is the lowest state found from seven collinear starts. The list's distances and energies, per Ni, are from rougher runs with fewer k-points, on the structure relaxed from parallel spins. With the full k-points, and relaxed only where that promised a gain, this state lies 1.0 meV per Ni below parallel spins. Relaxing this order promised next to no gain, so its structure is the one to which the parallel start relaxed. The list leaves out further states, from +0.3 up.", "The electrons with a U may settle in several states, and this is the lowest that a search found in this cell. A run that starts from free atoms' orbitals, with high parallel spins, ends instead in another insulating state with moments of 2.0 μB. That lies 55 meV per atom above the lowest state that a search of the orbitals finds, with both on a starting guess that a learned potential had relaxed and DFT hadn't."]}}